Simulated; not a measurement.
{"formula": "ScGa3", "space_group": "Pm-3m", "property": "surface energy and work function", "of": {"face": "(1 0 0)", "terminations": ["ScGa, with 2 Ga at 2.04 Å beneath it as cut", "2 Ga, with ScGa at 2.04 Å beneath it as cut"]}, "method": {"name": "r²SCAN on a slab", "program": "dft", "known_error": "In our r²SCAN tests, work functions were 0.2 eV too low on average and up to 0.7 (37 faces of 16 crystals), and five elements' mean surface energies within 21% of measurement; compounds' are untested."}, "notes": ["The surface stress is rough: in our test on one face of a metal, it went from 0.8 to 1.9 N/m with the mesh and the thickness.", "The cut breaks 24.1 Ga–Ga (2.88 Å) and 24.1 Sc–Ga (2.88 Å) bonds per nm², for the two new faces together.", "The slab's two sides differ, so its energy and stress are their means, and any pair of numbers is in the order of the terminations.", "The slab is bare and stoichiometric. A learned potential (PET-OMat) chose its cut and starting positions, from which r²SCAN relaxed it, with its middle held. A reconstruction may have been missed, and no other thickness was tried."], "structure": {"cell": {"a": 4.073}, "sites": [["Sc", "1a", 0, 0, 0], ["Ga", "3c", 0, 0.5, 0.5]], "relaxed_in": "r²SCAN", "starting_structure": "a measured one from the Crystallography Open Database", "slab": {"atoms": 16, "thickness_A": 16.3, "surface_cell": {"a": 4.07, "b": 4.07, "gamma": 90.0}}}, "values": {"mean_surface_energy_J_per_m2": 1.07, "work_function_eV": [3.5, 4.41], "mean_tensile_surface_stress_averaged_over_directions_N_per_m": 2.3, "outer_atoms_move_out_from_slab_middle_A": [{"Sc": -0.06, "Ga": -0.01}, {"Ga": 0.08}]}, "ground_state": {"method": "r²SCAN", "program": "dft", "energy_above_hull_meV_per_atom": 0, "magnetic_order": "none"}, "run_times": {"this_property": ["The learned potential PET-OMat, first guess at the structure, which DFT may not use (4 atoms): 8 s on 4 vCPUs (AMD EPYC).", "The learned potential PET-OMat, screening and relaxations of candidate slabs, 3 runs (at most 112 atoms): from 32 s (1 face) to 83 s (8 faces) on 16 vCPUs (AMD EPYC), summing to 2.6 min.", "r²SCAN relaxation in a fixed cell, 4 runs (cell with vacuum): from 14 s (28 atoms, 49 k-points, 5 steps) to 44 s (40 atoms, 35 k-points, 6 steps) on 16 vCPUs (AMD EPYC), summing to 92 s.", "r²SCAN single point, 3 runs (cell with vacuum): from 13 s (28 atoms, 100 k-points) to 43 s (40 atoms, 70 k-points) on 16 vCPUs (AMD EPYC), summing to 87 s.", "r²SCAN single point, 5 runs: from 9 s (4 atoms, 3,136 k-points) to 36 s (8 atoms, 1,610 k-points) on 4 vCPUs (AMD EPYC), summing to 1.9 min.", "Together these used 98 vCPU-minutes.", "These runs were for 4 cuts of its faces together."]}}